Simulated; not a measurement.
{"formula": "Rh2Pt5", "space_group": "C2/m", "property": "magnetic ordering temperature, exchange couplings and magnons", "method": {"name": "r²SCAN linear response, with a classical Monte Carlo", "program": "The DFT code and UppASD 6.0.2"}, "notes": ["The spins are turned slightly, with all the electrons free to relax, and the energy is mapped on E = −Σ J e·e over pairs of unit vectors, so a positive J favours parallel spins.", "The Curie–Weiss temperature is much rougher than an ordering temperature, and can have the wrong sign where couplings compete.", "A coupling's neighbours are the number of such pairs that an atom of its first site has, on average.", "An element's sites are numbered as they come in the structure.", "The values leave out spin–orbit coupling.", "The remaining notes are on the crystal's structure and ground state.", "The magnetic orders were compared without spin–orbit coupling, which is strong on Rh, and can change which is lowest.", "r²SCAN can give a metal moments that are too large, or that the real one lacks, and can choose the wrong order."], "caution": "Some of these results are doubtful; see the notes after them.", "structure": {"cell": {"a": 8.759, "b": 3.899, "c": 6.193, "beta": 98.03}, "sites": [["Rh", "4i", 0.2835, 0, 0.8582], ["Pt", "2a", 0, 0, 0], ["Pt", "4i", 0.1439, 0, 0.4304], ["Pt", "4i", 0.4287, 0, 0.2787]], "relaxed_in": "r²SCAN", "starting_structure": "a calculated one from the Alexandria database"}, "values": {"curie_temperature_K": 402, "mean_field_temperature_K": 623, "curie_weiss_temperature_K": 553, "model_keeps_the_order": true, "magnon_bandwidth_meV": 939, "mean_spins_with_what_they_induce_μB": {"Rh": 1.05, "Pt1": 0.44, "Pt2": 0.35, "Pt3": 0.42}, "chief_couplings": [{"pair": "Pt1–Pt3", "distance_Å": 2.73, "neighbours": 4, "J_meV": 12.4}, {"pair": "Rh–Pt3", "distance_Å": 2.74, "neighbours": 3, "J_meV": 17.9}, {"pair": "Rh–Pt3", "distance_Å": 2.77, "neighbours": 1, "J_meV": 16.2}, {"pair": "Rh–Rh", "distance_Å": 2.74, "neighbours": 2, "J_meV": 27.0}, {"pair": "Rh–Pt1", "distance_Å": 2.75, "neighbours": 1, "J_meV": 15.0}, {"pair": "Rh–Pt1", "distance_Å": 2.78, "neighbours": 2, "J_meV": 14.4}, {"pair": "Pt2–Pt2", "distance_Å": 2.75, "neighbours": 2, "J_meV": 7.2}, {"pair": "Rh–Pt2", "distance_Å": 2.76, "neighbours": 1, "J_meV": 14.2}, {"pair": "Rh–Pt2", "distance_Å": 2.78, "neighbours": 2, "J_meV": 11.0}, {"pair": "Pt2–Pt3", "distance_Å": 2.78, "neighbours": 5, "J_meV": 6.7}]}, "ground_state": {"method": "r²SCAN", "program": "dft", "energy_above_hull_meV_per_atom": 4, "magnetic_order": "ferromagnetic"}, "notes_on_the_results": {"notes": ["In this calculation it is a metal.", "All of one atom's couplings add up to: Rh +204, Pt1 +157, Pt2 +100, Pt3 +143 meV. The model fades them out between 12 and 24 Å, and each sum is of the faded ones, though the chief couplings are given whole.", "In the model this order is stable against every small turn, so no spiral, canting or other order lies lower.", "Moments this small change their size as they turn, which the model leaves out, so the temperatures may be wrong by a factor of two or more. Couplings that oppose this order cancel 39% of those that favour it. The Monte Carlo's figure is sensitive to errors in that share.", "The magnons are from linear spin-wave theory without anisotropy, and the stiffness D of ħω = Dq² is 78 meV Å², the geometric mean of three principal values that run from 44 to 130. That is an exchange stiffness A of 1.2 pJ/m. But the long waves depend too much on distant couplings for that to be given as a value. The higher magnons would be broadened by the electrons' spin flips. The model holds these small moments at a fixed size, so its magnons may be far off.", "The response is on a k-mesh of 864 points, with a smearing of 0.1 eV.", "A metal's distant couplings converge slowly. In our test on 142 metals of up to 16 atoms, by the force theorem, a k-mesh 1.5 times as fine, with the couplings faded out by 36 Å, changed the mean-field temperature by a median 1%. It changed those stiffnesses and magnon speeds that we would give as values by a median 3%, and one in ten by over 14%, and it reversed the order's stability against small turns in 9 of the metals."]}, "run_times": {"this_property": ["r²SCAN single point (7 atoms, 162 k-points, spin-polarised, light settings): 13 s on 4 vCPUs (AMD EPYC).", "r²SCAN single point with exchange couplings (7 atoms, 864 k-points, spin-polarised): 9.4 min on 16 vCPUs (Intel Xeon).", "UppASD, classical Heisenberg Monte Carlo temperature scan with the model's ground state and spin waves (7 spins and 13,676 couplings per cell, supercells of some thousands of spins): 14 min on 4 vCPUs (AMD EPYC).", "Together these used 3.5 vCPU-hours."]}}